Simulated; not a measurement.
{"step": "HfCp2Cl2* → HfCpCl2* + (Cp)*", "abbreviations": {"Cp": "cyclopentadienyl, C5H5"}, "face": "HfSi(210)", "about": "Part of a network of reactions for the thermal atomic layer deposition of HfSi on itself. The slab was cut from the crystal at rev-vdW-DF2's lattice (a = 6.878, b = 3.778, c = 5.234 Å), and is 6.0 Å thick, with its lowest 42% of atoms held and Si outermost. In rev-vdW-DF2 it had the lowest surface energy of 39 endings of 9 low-index faces that aren't polar, each in its smallest cell, at chemical potentials midway between those of the film's equilibria with its two neighbouring solids. In rev-vdW-DF2's tests of this slab with Cl, CO and an adatom, a finer k-mesh than the energies' moved an energy of adsorption by up to 0.004 eV (0.2%), a wider cell (where the site was the same) by 0.009 eV (0.5%), and more held layers by 0.07 eV (4.1%), where the percentages are of those energies' mean size.", "method": "Plane-wave PAW DFT in our DFT code. rev-vdW-DF2 made the structures and vibrations, from starts that learned potentials proposed, and r²SCAN+rVV10, optB88-vdW and RPBE are single points on those structures. optB88-vdW is close kin to rev-vdW-DF2, so their agreement shows little, and RPBE has no dispersion, so it binds large fragments too weakly. A star marks what is adsorbed. Each fragment is alone in its cell on a clean face, where a film that grows is crowded and rough. Energies are electronic, with no zero-point energy unless they say so. The slab is Hf48Si48, with its lowest 40 atoms held, in a cell of 2.14 nm² by 25 Å, with a dipole correction. Its k-mesh is 2×2 shifted for structures and 2×2 shifted for energies, which are extrapolated from a Gaussian smearing of 0.2 eV. Each energy had a search for lower electronic states. rev-vdW-DF2's also tested for a magnet, and the other methods have spin only where it found one. Wavenumbers are with the slab held still, so by the reduced mass the stretch of a bond to one of its atoms is too low, by up to about half where that atom is much the lighter. Reactants and products are each at their lowest found, and apart, from runs that aren't among those timed here. For a metal complex that any cycle doses, a whole silane, H2, O2, O3 and N2O, that is only among the forms in which it lands from the gas. Free molecules and solids were relaxed in rev-vdW-DF2 too, in cells and meshes of their own, and each method has one cutoff for them and the slab. Atoms count as bonded within 1.22 times the sum of their covalent radii plus 0.1 Å, and hollows of different stacking aren't told apart.", "search": "The learned potential PET-MAD began 32 scans, and refined the lowest, which it also tried at 24 other places. Another learned potential climbed from 32 copies of the lowest tops. DFT tried 4 of the lowest paths, and a lower one may exist. Moves between sites and conformers are taken to be faster than the step. One calculator jumped between all these structures, which is the likely cause of any warning on its trajectory's energy.", "known_errors": ["Against 15 barriers of small molecules on Ru, Rh, Ir and NiAl, derived from measurements (three are those of functionals that match molecular beams, one of them RPBE), the mean absolute error was 0.41 eV (46% of the mean size) in rev-vdW-DF2, 0.50 (55%) in r²SCAN+rVV10, 0.35 (39%) in optB88-vdW and 0.16 (18%) in RPBE. On average rev-vdW-DF2 put the 7 from the gas 0.56 eV (77%) too low, the 5 splittings on the surface 0.29 eV (31%) too low and the 3 recombinations 0.28 eV (22%) too high. In rev-vdW-DF2, 29 differences between them of over 0.2 eV (0.87 on average) were 58% off, and 86% had the right sign. So rev-vdW-DF2 missed our pass mark (0.2 eV and 25%, with differences under 50% off and 85% right in sign). RPBE met it. Trends between faces are barely tested. No measured case had a halogen, a precursor or a large ligand, or was on Mo or a silicide.", "In all 26 whole reactions that were checked against tabulated enthalpies (of metal halides, carbonyls and RuO₄), all four methods put the way from the gaseous precursor to the film too far uphill, by a mean 1.6 to 1.9 eV a molecule (47% to 57% of the mean size). Their spread doesn't show this error, and how it's shared among the steps is unknown.", "A random 162 steps were searched again on PET-MAD alone, about three times as hard and from another seed. In rev-vdW-DF2 its top was over 0.1 eV lower (about 14% of a typical barrier) in 24, and that much higher in 11. Only 10 of the lower ones were converged saddles that lead to the products, and those were at most 0.5 eV lower.", "As a test of the program alone, VASP made r²SCAN+rVV10 single points on the same structures for 1099 steps of smaller fragments without spin. Its barriers differed from our DFT code's by a mean 0.004 eV (0.6% of their mean size), and by at most 0.03."], "outcome": "The top is a saddle that was converged on DFT's forces, with a negative curvature along its mode. DFT relaxations from its two sides gave the structures before and after it. Those could stop at 0.05 eV/Å, so either may be a shelf and no true minimum. It's the highest point of a path of several stages, not all of which DFT followed.", "top_above_the_reactants_eV": {"rev-vdW-DF2": 0.9, "r²SCAN+rVV10": 1.01, "optB88-vdW": 0.89, "RPBE": 1.03, "range": "0.14 eV, 15% of their mean size (0.12 eV without RPBE)"}, "top_above_the_free_molecule_eV": {"rev-vdW-DF2": -1.05, "r²SCAN+rVV10": -1.08, "optB88-vdW": -1.18, "RPBE": 0.82, "range": "2.00 eV, 194% of their mean size (0.13 eV without RPBE)", "signs": "differ, but only by RPBE's"}, "reaction_energy_eV": {"rev-vdW-DF2": -0.86, "r²SCAN+rVV10": -0.79, "optB88-vdW": -0.78, "RPBE": -0.76, "range": "0.10 eV, 13% of their mean size (0.08 eV without RPBE)", "signs": "agree"}, "rates": {"about": "By transition-state theory, at kT/h over the highest in free energy of the top and the two sides, with no tunnelling, diffusion or count of equivalent paths. Where two fragments meet, a constant is per site, and is to be multiplied by both coverages. The adsorbate's atoms vibrate harmonically on a rigid slab, with imaginary modes and those under 50 cm⁻¹ raised to that, which understates the entropy of what is loosely bound.", "°C": [200, 300, 400], "forward": {"rev-vdW-DF2_zero_point_change_to_the_top_eV": -0.09, "rev-vdW-DF2_prefactor_over_the_top_at_300_°C_per_s": "7.5e+12", "log10_rate_constant_per_s": {"rev-vdW-DF2": [4.2, 5.8, 6.9], "r²SCAN+rVV10": [3.1, 4.8, 6.1], "optB88-vdW": [4.4, 5.9, 7.0], "RPBE": [2.9, 4.7, 5.9], "range": [1.5, 1.2, 1.1], "range_without_RPBE": [1.3, 1.1, 0.9]}}, "backward": {"rev-vdW-DF2_zero_point_change_to_the_top_eV": -0.07, "rev-vdW-DF2_prefactor_over_the_top_at_300_°C_per_s": "6.5e+12", "log10_rate_constant_per_s": {"rev-vdW-DF2": [-5.3, -2.1, 0.2], "r²SCAN+rVV10": [-5.7, -2.4, -0.1], "optB88-vdW": [-4.2, -1.2, 1.0], "RPBE": [-5.5, -2.2, 0.0], "range": [1.5, 1.2, 1.1], "range_without_RPBE": [1.5, 1.2, 1.1]}}, "from_the_gas": {"about": "Of an ideal gas that is trapped at every collision, and then either leaves or takes this step, on 15 sites a nm².", "collisions_per_site_and_s_at_10_Pa": [4100.0, 3800.0, 3500.0], "log10_chance_per_collision": {"rev-vdW-DF2": [0.0, 0.0, 0.0], "r²SCAN+rVV10": [0.0, 0.0, 0.0], "optB88-vdW": [0.0, 0.0, 0.0], "RPBE": [-13.8, -12.2, -11.0], "range": [13.8, 12.2, 11.0], "range_without_RPBE": [0.0, 0.0, 0.0]}}}, "in_rev-vdW-DF2": {"apart": {"HfCp2Cl2*": "Hf to 1 Si; Cl to 1 Hf (×2)", "HfCpCl2*": "Hf to 3 Hf and 2 Si; Cl to 1 Hf (×2)", "(Cp)*": "C to 1 Hf (×5)"}, "along_the_path": {"before": {"eV_against_the_top_on_the_structures_mesh": -0.37, "parting_Hf1–C16_Å": 2.37, "bonded": "Hf to 1 Hf and 1 Si; Cl to 1 Hf (×2)"}, "top": {"eV_against_the_top_on_the_structures_mesh": 0.0, "parting_Hf1–C16_Å": 3.27, "bonded": "Hf to 2 Hf and 1 Si; C to 1 Hf (×2); Cl to 1 Hf (×2)"}, "after": {"eV_against_the_top_on_the_structures_mesh": -0.94, "parting_Hf1–C16_Å": 4.5, "bonded": "Hf to 2 Hf and 1 Si; C to 1 Hf (×5); Cl to 1 Hf (×2)"}}, "at_the_top": {"bonds_to_the_slab_Å": {"Hf1–Si(s)": [2.52], "Hf1–Hf(s)": [3.56, 3.77], "C12–Hf(s)": [2.86], "C20–Hf(s)": [2.41], "Cl22–Hf(s)": [2.7], "Cl23–Hf(s)": [2.56]}, "own_bonds_Å": {"Hf1–C2": 2.51, "Hf1–C4": 2.48, "C2–C4": 1.42, "Hf1–C6": 2.46, "C4–C6": 1.43, "Hf1–C8": 2.48, "C6–C8": 1.42, "Hf1–C10": 2.5, "C2–C10": 1.42, "C8–C10": 1.42, "C12–C14": 1.4, "C14–C16": 1.42, "C16–C18": 1.41, "C12–C20": 1.44, "C18–C20": 1.44, "Hf1–Cl22": 2.53, "Hf1–Cl23": 2.51}, "bader_charge_e": -0.61, "bader_charges_e": {"Hf1": 1.8, "C2": -0.13, "C4": -0.17, "C6": -0.17, "C8": -0.14, "C10": -0.17, "C12": -0.12, "C14": -0.04, "C16": -0.1, "C18": -0.08, "C20": -0.29, "Cl22": -0.7, "Cl23": -0.68}, "work_function_eV": {"clean": 4.4, "with_it": 4.09}, "d_band_centre_of_the_bonded_atoms_when_clean_eV": 1.36, "largest_move_of_a_slab_atom_Å": 0.32, "wavenumbers_cm-1": "47i 31 46 50 51 74 81 87 112 124 128 141 157 181 223 248 251 260 272 294 300 584 594 598 598 660 692 721 790 801 802 815 815 831 832 833 859 893 902 970 985 1001 1005 1016 1050 1051 1055 1111 1118 1221 1246 1316 1330 1356 1360 1402 1419 1420 1424 2941 3050 3089 3114 3130 3132 3137 3153 3158 3162", "structure_Å": "Hf1 0.00 0.00 2.28; C2 1.10 -1.62 3.84; H3 0.66 -2.60 3.99; C4 2.04 -1.29 2.84; H5 2.49 -1.98 2.12; C6 2.36 0.10 2.97; H7 3.05 0.66 2.35; C8 1.61 0.60 4.07; H9 1.63 1.63 4.43; C10 0.82 -0.45 4.60; H11 0.14 -0.39 5.44; C12 -5.28 0.42 2.49; H13 -6.24 -0.08 2.44; C14 -4.08 -0.17 2.89; H15 -3.94 -1.22 3.11; C16 -3.09 0.85 2.96; H17 -2.10 0.75 3.44; C18 -3.68 2.07 2.59; H19 -3.20 3.05 2.63; C20 -5.05 1.83 2.28; H21 -5.83 2.60 2.26; Cl22 0.08 2.53 2.19; Cl23 -1.49 -2.02 2.28; Hf(s) -1.39 -2.06 -0.28; Hf(s) 1.21 2.51 -0.26; Si(s) 0.46 -0.12 -0.19; Hf(s) -5.06 1.58 -0.12"}}, "notes": ["Whatever has over nine atoms other than H is in a wider cell than the rest. Each energy is taken against its own cell's clean slab."], "run_times": ["a search for a fragment's poses with the learned potential PET-MAD (119 atoms): 1,873 s on 16 vCPUs (AMD EPYC).", "a search for a step's saddles with the learned potential PET-MAD (119 atoms): 1,850 s on 16 vCPUs (Intel Xeon).", "rev-vdW-DF2 search for a saddle and its ends in our DFT code, with the learned potential PET-MAD choosing the steps, 2 runs (119 atoms): 2,717 to 10,006 s each on 16 vCPUs (AMD EPYC).", "rev-vdW-DF2 relaxation of a slab in our DFT code (96 atoms): 89 s on 16 vCPUs (AMD EPYC).", "rev-vdW-DF2 single point on a slab in our DFT code, with a search for lower electronic states, 3 runs (96 to 119 atoms): 130 to 375 s each on 16 vCPUs (AMD EPYC, Intel Xeon).", "r²SCAN+rVV10 single point on a slab in our DFT code, with a search for lower electronic states, 2 runs (96 to 119 atoms): 327 to 372 s each on 16 vCPUs (Intel Xeon).", "optB88-vdW single point on a slab in our DFT code, with a search for lower electronic states, 2 runs (96 to 119 atoms): 111 to 138 s each on 16 vCPUs (AMD EPYC, Intel Xeon).", "RPBE single point on a slab in our DFT code, with a search for lower electronic states, 2 runs (96 to 119 atoms): 66 to 93 s each on 16 vCPUs (AMD EPYC, Intel Xeon).", "searches for saddles and their ends with a learned potential, and not DFT (119 atoms): 30 s on one shared H100.", "rev-vdW-DF2 force constants of an adsorbate by finite differences in our DFT code, 4 runs (119 atoms): 2,038 to 3,306 s each on 16 vCPUs (Intel Xeon)."]}